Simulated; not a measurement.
{"material": "amorphous As₂₉Ge₁₈Se₃₅S₁₈", "family": "selector and phase-change alloys", "design": {"base": "Se", "second": "As", "second_percent": 29, "third": "Ge", "third_percent": 18, "fourth": "S", "fourth_percent": 18}, "nominal_atomic_percent": {"As": 29.0, "Ge": 18.0, "S": 18.0, "Se": 35.0}, "method": "One cell of this glass, which learned potentials quenched from the melt and DFT then relaxed. One cell's values scatter about the glass's. The melts were cooled under a load, which was chosen to bring six trial glasses near their measured densities. So fast a quench leaves more disorder than a real glass has, and the composition may really crystallise or unmix. VASP then calculated the cells in r²SCAN+rVV10 at one k-point, without spin. A cell counts as relaxed if no force is over 0.15 eV/Å. A learned potential proposes how the ions follow a strain or a field, and directions in which it slides are pinned. That can leave one cell's modulus a fifth too high. The moduli are Voigt's averages, an upper bound. Neighbours are counted within 0.4 Å of the sum of their covalent radii but not across four-membered rings, and their means are over the atoms. The mean bond length averages each kind of bond's median. The formation energy is from the elements' crystals and molecules, whose runs had their own cutoff and k-meshes, with no correction. The electrons' responses are plain r²SCAN's. The spectrum is of independent electrons on a finer mesh, with the empty bands raised by HSE06's shift. Tauc's line is fitted where α is 100,000 to 400,000 per cm. The index is at 1550 nm, from that spectrum alone. The index leaves out the defects' absorption, below the Tauc gap or under 0.25 eV in r²SCAN. A nearly gapless cell's index can be a fifth from the others'.", "check_against_measurements": {"summary": "Against measurements on chalcogenide films and glasses, this method's mean error, and its root-mean-square error in a change, were: density 3% low and 4% (32 cases, and 1 with no value); Young's modulus 14% low and 20% (32 cases); index 7% high and 11% (18 cases); dielectric constant κ 4% high and 24% (8 cases, and 2 with no value); Tauc gap 22% low and 29% (27 cases). Over amorphous materials of all sorts, they were 1% high and 2% for 50 bond lengths, and 1% high and 13% for 53 coordination numbers. Between like materials the Tauc gap did no better than predicting no change. There were too few cases to judge dielectric constant κ. No formation energy or thermal conductivity was compared.", "properties": {"density": {"bar": "met", "least_change_taken_as_resolved": "10%"}, "Young's modulus": {"bar": "missed, with an error in a change of 20%, against a bar of 13% and 44% for predicting no change", "least_change_taken_as_resolved": "22%"}, "refractive index": {"bar": "missed, with an error in a change of 11%, against a bar of 3.5% and 22% for predicting no change", "least_change_taken_as_resolved": "13%"}, "mean bond length": {"bar": "missed, with an error in a change of 2.7% among films, against a bar of 2% and 22% for predicting no change", "least_change_taken_as_resolved": "4%"}, "mean coordination number": {"bar": "missed, with an error in a change of 13% (15% among films), against a bar of 10% and 69% for predicting no change", "least_change_taken_as_resolved": "17%"}}, "failed": {"Tauc gap, between like materials": "an error in a change of 29%, against a bar of 9% and 24% for predicting no change"}}, "atoms_in_the_cell": {"As": 28, "Ge": 18, "S": 18, "Se": 34}, "density_g_per_cm3": 3.856, "youngs_modulus_gpa": 16.869, "mean_coordination": 2.653, "mean_bond_length_angstrom": 2.376, "formation_energy_ev_per_atom": -0.121, "bulk_modulus_gpa": 12.076, "shear_modulus_gpa": 6.656, "failures": [], "structure_from_the_learned_potential": {"cubic_cell_side_angstrom": 14.094, "positions_angstrom": {"As": [[2.811, 6.41, 7.362], [3.044, 8.632, 0.261], [5.949, 7.333, 2.87], [9.452, 10.989, 6.584], [11.296, 2.461, 5.625], [3.259, 0.013, 12.172], [1.738, 5.048, 5.461], [3.659, 10.753, 3.994], [8.553, 3.368, 10.669], [9.942, 13.666, 11.484], [1.248, 13.486, 10.758], [2.485, 2.916, 6.486], [8.334, 11.285, 4.294], [1.056, 6.364, 9.173], [9.769, 0.587, 3.045], [9.804, 0.021, 9.051], [4.171, 7.435, 9.873], [10.331, 12.27, 3.171], [8.779, 2.39, 5.448], [13.99, 6.453, 12.32], [10.251, 2.481, 9.039], [4.682, 10.016, 13.003], [9.843, 0.338, 0.562], [6.719, 5.055, 3.67], [1.195, 3.871, 9.533], [4.433, 13.928, 9.962], [4.596, 12.068, 0.387], [12.118, 13.16, 8.517]], "Ge": [[13.861, 8.215, 1.046], [6.644, 13.819, 7.418], [2.086, 12.484, 3.029], [11.024, 8.435, 13.179], [6.248, 2.55, 1.446], [13.642, 4.838, 6.524], [12.23, 13.975, 12.371], [13.509, 11.858, 5.403], [4.605, 0.884, 4.432], [3.159, 9.602, 9.755], [2.737, 8.741, 2.8], [8.158, 8.081, 5.19], [4.914, 5.581, 0.012], [0.876, 9.756, 7.102], [10.552, 5.193, 12.163], [10.907, 11.402, 11.291], [5.23, 2.655, 12.03], [6.121, 9.762, 7.816]], "S": [[1.062, 9.211, 13.564], [6.232, 0.827, 2.876], [7.627, 11.507, 7.922], [3.225, 3.74, 8.479], [2.331, 8.341, 6.207], [12.069, 0.631, 0.369], [12.002, 13.303, 6.247], [6.221, 7.266, 0.639], [8.886, 9.244, 3.441], [0.579, 8.266, 3.109], [9.995, 6.575, 13.817], [8.505, 5.916, 4.797], [9.579, 9.763, 12.106], [2.936, 6.516, 13.622], [3.783, 6.819, 3.265], [13.555, 6.12, 0.435], [3.221, 10.931, 11.617], [12.507, 8.043, 11.578]], "Se": [[5.909, 4.918, 12.072], [1.526, 11.96, 6.43], [12.773, 4.493, 11.709], [9.634, 3.122, 12.802], [11.855, 9.435, 1.073], [4.75, 2.952, 5.572], [5.915, 8.748, 5.68], [11.709, 4.77, 5.15], [12.934, 11.711, 12.485], [8.001, 4.109, 1.836], [2.382, 0.706, 3.629], [2.92, 2.377, 12.353], [9.336, 5.624, 10.194], [5.409, 10.893, 2.383], [12.867, 9.65, 6.001], [6.519, 1.331, 13.528], [2.227, 12.256, 0.678], [13.875, 1.221, 11.31], [9.475, 8.63, 7.049], [11.87, 1.607, 3.451], [5.834, 1.786, 9.926], [2.356, 0.389, 8.859], [4.277, 3.883, 1.554], [11.456, 10.87, 9.03], [8.679, 0.05, 6.008], [13.792, 12.245, 3.083], [8.498, 3.337, 7.606], [9.416, 12.076, 0.95], [5.063, 13.035, 5.652], [13.71, 2.937, 7.984], [4.153, 11.009, 8.113], [0.802, 9.795, 9.466], [6.388, 8.227, 9.611], [13.164, 6.667, 7.958]]}}, "structure_relaxed_by_dft": {"cubic_cell_side_angstrom": 14.213, "positions_angstrom": {"As": [[2.859, 6.368, 7.212], [3.037, 8.681, 0.236], [5.93, 7.493, 2.903], [9.523, 11.136, 6.655], [11.362, 2.427, 5.706], [3.269, 0.033, 12.323], [1.659, 5.032, 5.466], [3.661, 10.86, 3.993], [8.661, 3.34, 10.737], [10.086, 13.728, 11.534], [1.271, 13.648, 10.867], [2.458, 2.886, 6.5], [8.394, 11.408, 4.375], [1.23, 6.412, 9.124], [9.835, 0.544, 3.074], [10.047, 14.17, 9.128], [4.316, 7.623, 10.114], [10.435, 12.344, 3.249], [8.845, 2.361, 5.502], [14.106, 6.532, 12.386], [10.386, 2.461, 9.116], [4.646, 10.039, 13.016], [9.949, 0.261, 0.585], [6.712, 5.198, 3.744], [1.276, 3.921, 9.568], [4.47, 14.008, 10.129], [4.582, 12.094, 0.34], [12.362, 13.251, 8.58]], "Ge": [[13.955, 8.314, 1.017], [6.707, 13.949, 7.407], [2.098, 12.572, 3.04], [11.147, 8.516, 13.214], [6.275, 2.632, 1.523], [13.712, 4.87, 6.622], [12.353, 14.093, 12.483], [13.676, 11.964, 5.46], [4.63, 0.881, 4.446], [3.198, 9.708, 9.83], [2.715, 8.854, 2.784], [8.165, 8.21, 5.271], [4.962, 5.631, 0.053], [0.88, 9.759, 7.135], [10.651, 5.22, 12.253], [11.089, 11.491, 11.341], [5.271, 2.68, 12.196], [6.165, 9.889, 7.94]], "S": [[1.064, 9.256, 13.642], [6.337, 0.919, 2.978], [7.653, 11.674, 7.975], [3.279, 3.69, 8.469], [2.354, 8.402, 6.199], [12.18, 0.529, 0.412], [12.154, 13.407, 6.306], [6.245, 7.347, 0.675], [8.879, 9.347, 3.495], [0.54, 8.374, 3.086], [10.095, 6.665, 13.861], [8.503, 6.035, 4.894], [9.725, 9.873, 12.142], [2.94, 6.528, 13.848], [3.77, 6.929, 3.278], [13.62, 6.222, 0.366], [3.169, 11.051, 11.722], [12.642, 8.135, 11.621]], "Se": [[5.936, 4.955, 12.214], [1.59, 11.96, 6.464], [12.884, 4.556, 11.793], [9.717, 3.156, 12.907], [11.949, 9.548, 0.991], [4.706, 2.965, 5.554], [5.922, 8.803, 5.812], [11.757, 4.759, 5.267], [13.109, 11.828, 12.547], [7.99, 4.255, 1.901], [2.43, 0.674, 3.576], [2.954, 2.421, 12.448], [9.425, 5.603, 10.273], [5.42, 11.039, 2.362], [12.971, 9.768, 6.039], [6.57, 1.403, 13.729], [2.222, 12.276, 0.686], [13.99, 1.251, 11.432], [9.515, 8.785, 7.12], [11.929, 1.571, 3.528], [5.947, 1.689, 10.145], [2.409, 0.403, 8.976], [4.3, 3.949, 1.609], [11.626, 10.951, 9.093], [8.73, 0.003, 5.973], [13.92, 12.364, 3.131], [8.507, 3.166, 7.716], [9.484, 12.131, 1.02], [5.068, 13.151, 5.666], [13.861, 2.97, 8.076], [4.179, 11.137, 8.18], [0.826, 9.85, 9.499], [6.481, 8.598, 9.899], [13.36, 6.724, 8.069]]}}, "run_times": ["melt and quench on a learned NEP in LAMMPS, and an anneal on PET-MAD-S 1.6, 6 runs (98 to 102 atoms): 816 to 965 s each on 4 vCPUs (Intel Xeon).", "r²SCAN+rVV10 relaxation in VASP, 6 runs (98 to 102 atoms): 349 to 1,709 s each on 16 vCPUs (AMD EPYC, Intel Xeon).", "r²SCAN response to a field in VASP, 4 runs (98 to 102 atoms): 1,931 to 3,740 s each on 16 vCPUs (AMD EPYC).", "r²SCAN+rVV10 force constants in VASP, 4 runs (98 to 102 atoms): 530 to 995 s each on 16 vCPUs (AMD EPYC).", "r²SCAN+rVV10 elastic constants in VASP, 6 runs (98 to 102 atoms): 930 to 1,314 s each on 16 vCPUs (AMD EPYC, Intel Xeon).", "HSE06 levels in VASP, 4 runs (98 to 102 atoms): 181 to 246 s each on 16 vCPUs (AMD EPYC).", "r²SCAN optical spectrum in VASP, 4 runs (98 to 102 atoms): 525 to 876 s each on 16 vCPUs (AMD EPYC, Intel Xeon)."]}